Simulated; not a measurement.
{"formula": "CaCuN", "space_group": "P4_2/mmc", "property": "point defect", "of": {"defect": "Ca vacancy"}, "method": {"name": "r²SCAN supercell at one k-point, searched from several starting structures in PBEsol, corrected for its size, and set against HSE06's band edges", "program": "VASP 6.6.1, with our DFT code for the band edges and the permittivity, and pydefect 0.10.1 for the correction"}, "notes": ["At a charge of 0 or above, the vacancy's holes can bond the anions around it in many ways. So further starting structures brought those anions together, or moved one towards the empty site. The most promising new structures, if any, were also relaxed in r²SCAN, and count where it finds them clearly lower. A still lower one isn't ruled out.", "N₂ is taken as no richer than at 1000 K and 1 bar, and all else is at 0 K."], "caution": "Some of these results are doubtful; see the notes after them.", "structure": {"cell": {"a": 3.667, "c": 6.755}, "sites": [["Ca", "2e", 0, 0, 0.25], ["Cu", "2b", 0.5, 0.5, 0], ["N", "2c", 0, 0.5, 0]], "relaxed_in": "r²SCAN", "starting_structure": "a calculated one from the Alexandria database"}, "values": {"host_band_gap_eV": 1.38, "stable_charges": [0, -1, -2], "further_charges_may_be_stable": true, "transition_levels": [{"charges": "0/-1", "above_valence_band_eV": null, "below_conduction_band_eV": null}, {"charges": "-1/-2", "above_valence_band_eV": 0.15, "below_conduction_band_eV": 1.23}], "formation_energy_with_fermi_level_at_valence_band_top_eV": {"0": null, "-1": 5.35, "-2": 5.5}, "formation_energy_with_fermi_level_in_mid_gap_eV": 4.12, "growth_for_these_energies": {"favours_the_defect": "most", "chemical_potentials_from_elements_at_0_K_eV": {"Ca": -0.94}, "in_equilibrium_with": ["elemental Cu", "N₂ gas at 1000 K and 1 bar"]}, "opposite_growth": {"chemical_potentials_from_elements_at_0_K_eV": {"Ca": -0.88}, "in_equilibrium_with": ["elemental Cu", "solid Ca₅Cu₂N₄ from the Materials Project"], "adds_to_formation_energy_eV": 0.06}, "unpaired_electrons": {"-1": 1, "-2": 0}}, "ground_state": {"method": "r²SCAN", "program": "our DFT code", "energy_above_hull_meV_per_atom": 0, "magnetic_order": "none"}, "notes_on_the_results": {"notes": ["Charges from +2 to −2 were calculated, in a supercell of 48 atoms whose images lie 10.0 Å apart. There, at one mean-value k-point, away from Γ, VASP relaxed eleven defect structures with PBEsol, and then, with r²SCAN, the best at each charge that the defect held. A relaxation stops, often at its first step in the second functional, once it is predicted to gain under 4 meV more in the first or 8 meV in the second, and that gain is counted. One that runs out of steps may have up to 50 meV left. The size correction (after Kumagai and Oba) uses a static permittivity of 12.2 to 17.6 by axis, from our DFT code's perturbation theory with r²SCAN. That functional gives this crystal a direct gap of only 0.51 eV, so the permittivity is a rough one, from a coarse k-mesh that avoids the points of high symmetry.", "Aligned by the mean electrostatic potential, HSE06's valence-band top lies 0.73 eV below r²SCAN's, and its conduction-band bottom 0.15 eV above r²SCAN's, whose gap is 0.50 eV with the supercell's settings. Unless it is said below, a deep level stays put while those edges move, so its depth changes by that edge's shift.", "The level (0/−1) isn't given: a further hole may well be held like the one before it, but this method can't show how deeply. It isn't known whether the defect can turn positive. At a charge of −1 the hole has a wide orbital made of the band's own states, so that hole's energy is counted from the valence-band top, and moves with it from r²SCAN to HSE06.", "At a charge of −2, its 4 nearest N (at first 2.49 Å away) move about 0.25 Å outwards. At a charge of −1, with one unpaired electron, its 4 nearest N (at first 2.49 Å away) move about 0.2 Å outwards.", "The following capture's numbers are only for information, and aren't settled, since a carrier has a wide orbital, which so small a cell confines. At a charge of −1 the defect can capture an electron from the conduction-band bottom, which frees 1.23 eV. The atoms then move, by 0.6 amu^½ Å in mass-weighted distance, and give 0.12 eV to phonons, so the emission peaks at 1.11 eV. Of that relaxation, 0.09 eV is the correction for the cell's size, mostly for the ions' polarisation beyond it. The motion and its forces are only those within the cell. They relax too little within the cell for the phonons' energy to be told from noise, but by a classical estimate the band is 0.19 eV wide at half its height at 300 K. As it came, that energy is 46 meV, for a Huang–Rhys factor of 2.6, which is only for information. The two states' parabolas cross 2.6 eV up, which is the classical barrier to capture without light. Any error in HSE06's gap passes into these energies.", "These further numbers aren't settled. By r²SCAN's own states, at 0, −1 and −2, (0/−1) lies 0.19 eV inside the valence band. A carrier in a wide orbital is counted from its band edge there, and moves with it from r²SCAN to HSE06. The energy of so spread a hole depends on the cell. At its one k-point, the perfect crystal's highest filled level lies 0.28 eV below the valence-band top.", "These numbers aren't settled, and are only for information. With the Fermi level at the valence-band top, the formation energy came out at 5.27 eV or less at a charge of 0. A bound isn't a run's energy, but that of the next charge with a weakly bound carrier added.", "The remaining notes are on the crystal's structure and ground state.", "In r²SCAN, a gap as narrow as this crystal's is often half the real one, or less."], "on_the_method": {"known_error": "This sort of defect wasn't checked systematically, but donors' levels deeper than 0.1 eV were 0.4 eV from measured ones on average, and anion vacancies' 0.6 eV; formation energies were 0.5 eV off for Schottky and Frenkel pairs, nearly all in halides, and a like calculation of neutral oxygen vacancies was 0.8 eV off."}}, "run_times": {"this_property": ["Our DFT code, r²SCAN single point (6 atoms, 100 k-points): 5 s on 4 vCPUs (Intel Xeon).", "Our DFT code, HSE06 single point with band energies (6 atoms, 216 k-points, bands at 2 k-points): 54 s on 16 vCPUs (Intel Xeon).", "Our DFT code, r²SCAN single point with band energies (6 atoms, 216 k-points, bands at 4 k-points): 5 s on 4 vCPUs (Intel Xeon).", "Our DFT code, r²SCAN DFPT permittivity and Born charges with their ground state (6 atoms, 108 k-points): 2.1 min on 4 vCPUs (Intel Xeon).", "Our DFT code, r²SCAN DFPT Γ-point phonons with their ground state (6 atoms, 108 k-points): 4.4 min on 4 vCPUs (Intel Xeon).", "pydefect, finite-size charge corrections, 11 runs: 1 to 3 s each on 4 vCPUs (AMD EPYC), summing to 21 s.", "Its runs, timed or not, include those on the perfect crystal, and any on an element, but not those behind its hull of competing phases."]}}